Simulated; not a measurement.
{"molecule": "Mo(CO)3(PMe3)", "what": "How tricarbonyl(trimethylphosphine)molybdenum ionises, takes up an electron and breaks into ions, in the gas", "formula": "C6H9MoO3P", "ligands": {"CO": "carbonyl", "PMe3": "trimethylphosphine"}, "about": "Each species is calculated as one molecule in vacuum, in its lowest form found. Molecules are chosen to fill series, and some have never been made.", "series": ["The ions of M(CO)3(PMe3), in the gas", "The ions of Mo(CO)3L (L neutral), in the gas", "The ions of Mo(CO)ₙ(PMe3), in the gas", "Ions by the loss of CO from M(CO)3(PMe3), in the gas", "Ions by the loss of CO from Mo(CO)3L (L neutral), in the gas", "Ions by the loss of CO from Mo(CO)ₙ(PMe3), in the gas", "Ions by the loss of PMe3 from M(CO)3(PMe3), in the gas", "Ions by the loss of L from Mo(CO)3L (L neutral), in the gas", "Ions by the loss of PMe3 from Mo(CO)ₙ(PMe3), in the gas"], "method": {"program": "PySCF 2.15.1, with density fitting. Our own code converges most of its orbitals, by direct minimisation, moves the atoms, and does some of its sums in a faster order.", "structures": "Relaxed in ωB97X-D3(BJ) and def2-TZVP (def2-SVP on C and H past 12 atoms), with core potentials beyond Kr, and with diffuse s and p functions for an anion. Differences of its forces gave the harmonic vibrations. Hirshfeld's charges and spins rest on spherical, spin-restricted Hartree–Fock atoms in their ground configurations, with fractional fillings.", "search": "A neutral's shapes, conformers and spins were searched with the learned potential OrbMol-v2, and then with DFT. Each ion was relaxed in its likely spins, first in def2-SVP, from the neutral's structure, from forms that the potential proposed and, with up to 8 atoms, from stretched and bent ones. It's the lowest form that any start reached, even if its bonds changed. Other isomers weren't searched for, and may lie lower.", "energies": "Differences of single points on those structures, with all electrons and scalar relativity (X2C), in x2c-TZVPPall with diffuse s, p and d functions (on H, x2c-TZVPall with a diffuse s). Each electronic state is the lowest found in ωB97X-D3(BJ), and the other methods start from it. Open shells are unrestricted, and so is a singlet where that was found to lower it. The main method is ωB97M-V, whose VV10 term is added after convergence, and B2GP-PLYP is a double hybrid. Each species has the spin that is lowest in ωB97M-V, unless all three other functionals put another lower. PBE0, and r²SCAN more so, tend to spread a hole or an extra electron too widely, which makes such ions too stable. An anion counts only if it holds its electron, in ωB97M-V and at its own structure, since the energy of one that doesn't depends on the basis.", "shared_terms": "Every method's value includes the same spin–orbit shift, from two-component X2C with Boettger's screening, in a split-valence basis, with 30% exact and 70% non-collinear Slater exchange, whose spin part is scaled where a transition metal's spin would otherwise change. In tests that scaling itself lowered a state by up to 0.14 eV (2% of an ionisation energy), and which states had it isn't recorded. The shift can also miss much of a degenerate level's lowering, which matters most in small radicals of heavy metals. Adiabatic values and thresholds are for 0 K, with the same unscaled zero-point energies. Vertical ones have none. An affinity is positive where the anion lies below the neutral.", "neutrals_whose_search_was_refined_in_PBE0-D3(BJ)_in_dft": ["CO", "Mo(CO)3", "PMe3"]}, "checks_against_measurements": ["On 24 measured vertical ionisation energies of transition metals' compounds (d⁰ and d¹⁰ halides and oxides, metallocenes and two carbonyls), ωB97M-V is off by a mean of 0.22 eV (2.3%), which passes the limit of 5% that was set beforehand, as do its trends. It had no case like this one, so this counts as unchecked.", "On 23 measured adiabatic ionisation energies of transition metals' compounds (small oxides, carbonyls, Cp compounds and three monofluorides), ωB97M-V is off by a mean of 0.22 eV (2.9%), which passes the limit of 5% that was set beforehand, as do its trends. It had no case like this one, so this counts as unchecked.", "On 36 measured adiabatic electron affinities of transition metals' compounds (mostly oxides and carbonyls, with only two halides), ωB97M-V is off by a mean of 0.20 eV (9.8%), which passes the limit of 12% that was set beforehand, as do its trends. It had no case like this one, so this counts as unchecked.", "On 14 measured vertical detachment energies (two thirds of them of metal halides' closed-shell anions), ωB97M-V is off by a mean of 0.13 eV (2.7%), but that is too few to judge. It gave no value for 1 more. Its mean signed error is -2.0%, and its largest is 0.22 eV. Its differences between related molecules are 17% off, and 5 of the 5 that are clearly not zero have the right sign. The other methods' mean errors are PBE0-D3(BJ) 11.1% on 14, r²SCAN-D4 15.0% on 14, B2GP-PLYP-D3(BJ) 5.4% on 14, CCSD(T) 1.2% on 14.", "On 16 measured thresholds of dissociative ionisation (of halomethanes, three hydrides and three carbonyls), ωB97M-V is off by a mean of 0.25 eV (2.1%), which passes the limit of 3% that was set beforehand, as do its trends. It had no case like this one, so this counts as unchecked.", "Vertical affinities and the other thresholds have no check of their own."], "check_of_the_search": "120 of these molecules, of up to 25 atoms, were drawn at random and calculated again from other starts, with twice the search. Of 63 main-group ones, 59 kept their ionisation energies and adiabatic affinity within 0.05 eV (about 0.5% of an ionisation energy), and in 1 a value changed by over 0.2 eV or only one search found the ion. Of 57 with a transition metal, 54 kept their ionisation energies and adiabatic affinity within 0.05 eV (about 0.5% of an ionisation energy), and in none a value changed by over 0.2 eV or only one search found the ion.", "check_in_a_second_code": "Psi4 1.11 repeated ωB97M-V's single points for 56 small molecules drawn at random, from its own first guess and with no search for the electronic state. Of 99 adiabatic ionisation energies and affinities, 88 agree within 0.02 eV (about 0.2% of an ionisation energy, or 1% of an affinity), and 9 differ by over 0.1 eV. In 8 of those Psi4's total energies are the higher, as they would be if it stopped in a higher state. The median difference is 0.3 meV. ", "doubts": ["Some of these results are doubtful; see the notes after them."], "ionisation": {"vertical_ionisation_energy": {"eV": {"ωB97M-V": 7.21, "PBE0-D3(BJ)": 7.4, "r²SCAN-D4": 7.45, "B2GP-PLYP-D3(BJ)": 7.58}, "agreement": "They agree on its sign, and span 0.37 eV (5% of ωB97M-V's).", "of_which_eV": {"spin–orbit": -0.01}}, "adiabatic_ionisation_energy": {"eV": {"ωB97M-V": 6.79, "PBE0-D3(BJ)": 7.02, "r²SCAN-D4": 7.11, "B2GP-PLYP-D3(BJ)": 7.22}, "agreement": "They agree on its sign, and span 0.43 eV (6% of ωB97M-V's).", "of_which_eV": {"zero-point": -0.02, "spin–orbit": 0.0}}, "the_ion's_relaxation_from_the_neutral's_structure_in_ωB97M-V_eV": -0.41, "the_orbital_that_is_emptied_in_ωB97M-V": {"percent_on": {"Mo 4d": 69, "O 2p": 16, "C 2p": 12}, "rms_radius_Å": 1.8, "without_that_electron_it_is_a": "doublet"}}, "attachment": {"vertical_electron_affinity": {"eV": {"ωB97M-V": 0.77, "PBE0-D3(BJ)": 0.91, "r²SCAN-D4": 0.98, "B2GP-PLYP-D3(BJ)": 0.95}, "agreement": "They agree on its sign, and span 0.21 eV (27% of ωB97M-V's).", "of_which_eV": {"spin–orbit": 0.0}}, "adiabatic_electron_affinity": {"eV": {"ωB97M-V": 0.88, "PBE0-D3(BJ)": 1.03, "r²SCAN-D4": 1.15, "B2GP-PLYP-D3(BJ)": 1.09}, "agreement": "They agree on its sign, and span 0.27 eV (31% of ωB97M-V's).", "of_which_eV": {"zero-point": 0.04, "spin–orbit": 0.0}}, "anion's_vertical_detachment_energy": {"eV": {"ωB97M-V": 1.02, "PBE0-D3(BJ)": 1.15, "r²SCAN-D4": 1.22, "B2GP-PLYP-D3(BJ)": 1.19}, "agreement": "They agree on its sign, and span 0.20 eV (20% of ωB97M-V's).", "of_which_eV": {"spin–orbit": 0.0}}, "the_ion's_relaxation_from_the_neutral's_structure_in_ωB97M-V_eV": -0.07, "the_extra_electron's_orbital_in_the_relaxed_anion_in_ωB97M-V": {"percent_on": {"Mo 5s": 22, "C 2p": 21, "Mo 4d": 20, "C 2s": 7, "O 2p": 6, "P 3p": 6, "beyond the free atoms' filled and partly filled shells": 17}, "rms_radius_Å": 2.4, "without_that_electron_it_is_a": "singlet"}}, "breaking": {"a_threshold_is": "The least energy that an electron has to bring, for two parts at rest in their lowest forms. An ion can appear later than that, since no barrier or rate of breaking is calculated, and attachment happens only at the molecule's resonances, which aren't calculated either. A negative threshold means that the step gives out energy. To break a bond into neutrals or an ion pair, an electron usually has to excite the molecule first, which can take several eV more than the energy given. Only the breaks that are listed were calculated, and another, such as one within a ligand or the loss of H2 or HX, may need less.", "breaks": [{"parts": [{"species": "Mo(CO)2(PMe3)", "name": "dicarbonyl(trimethylphosphine)molybdenum", "spins": {"Mo(CO)2(PMe3)": "singlet", "Mo(CO)2(PMe3)⁺": "doublet", "Mo(CO)2(PMe3)⁻": "doublet"}, "in_ωB97M-V_eV": {"adiabatic ionisation energy": 6.34, "adiabatic electron affinity": 0.69}}, {"species": "CO", "name": "carbon monoxide", "spins": {"CO": "singlet", "CO⁺": "doublet"}, "in_ωB97M-V_eV": {"adiabatic ionisation energy": 14.21}, "notes": ["No form of CO⁻ was found that holds its electron and lies less than 1 eV above CO, in ωB97X-D3(BJ) and without zero-point energy."]}], "thresholds": [{"bond dissociation energy at 0 K": "Mo(CO)3(PMe3) → Mo(CO)2(PMe3) + CO", "eV": {"ωB97M-V": 1.78, "PBE0-D3(BJ)": 2.04, "r²SCAN-D4": 2.1, "B2GP-PLYP-D3(BJ)": 1.94}, "agreement": "They agree on its sign, and span 0.32 eV (18% of ωB97M-V's).", "of_which_eV": {"zero-point": -0.09, "spin–orbit": 0.0}}, {"dissociative ionisation": "e⁻ + Mo(CO)3(PMe3) → Mo(CO)2(PMe3)⁺ + CO + 2 e⁻", "eV": {"ωB97M-V": 8.13, "PBE0-D3(BJ)": 8.57, "r²SCAN-D4": 8.7, "B2GP-PLYP-D3(BJ)": 8.73}, "agreement": "They agree on its sign, and span 0.60 eV (7% of ωB97M-V's).", "of_which_eV": {"zero-point": -0.1, "spin–orbit": 0.0}, "dissociation_energy_of_Mo(CO)3(PMe3)⁺_into_these_in_ωB97M-V_eV": 1.34}, {"dissociative ionisation": "e⁻ + Mo(CO)3(PMe3) → Mo(CO)2(PMe3) + CO⁺ + 2 e⁻", "eV": {"ωB97M-V": 16.0, "PBE0-D3(BJ)": 16.02, "r²SCAN-D4": 15.93, "B2GP-PLYP-D3(BJ)": 15.97}, "agreement": "They agree on its sign, and span 0.09 eV (1% of ωB97M-V's).", "of_which_eV": {"zero-point": -0.08, "spin–orbit": 0.0}, "dissociation_energy_of_Mo(CO)3(PMe3)⁺_into_these_in_ωB97M-V_eV": 9.21}, {"dissociative attachment": "e⁻ + Mo(CO)3(PMe3) → Mo(CO)2(PMe3)⁻ + CO", "eV": {"ωB97M-V": 1.1, "PBE0-D3(BJ)": 1.21, "r²SCAN-D4": 1.19, "B2GP-PLYP-D3(BJ)": 1.05}, "agreement": "They agree on its sign, and span 0.16 eV (15% of ωB97M-V's).", "of_which_eV": {"zero-point": -0.11, "spin–orbit": 0.0}, "dissociation_energy_of_Mo(CO)3(PMe3)⁻_into_these_in_ωB97M-V_eV": 1.98}, {"ion pair": "e⁻ + Mo(CO)3(PMe3) → Mo(CO)2(PMe3)⁻ + CO⁺ + e⁻", "eV": {"ωB97M-V": 15.31, "PBE0-D3(BJ)": 15.18, "r²SCAN-D4": 15.02, "B2GP-PLYP-D3(BJ)": 15.07}, "agreement": "They agree on its sign, and span 0.29 eV (2% of ωB97M-V's).", "of_which_eV": {"zero-point": -0.1, "spin–orbit": 0.0}}]}, {"parts": [{"species": "Mo(CO)3", "name": "tricarbonylmolybdenum", "spins": {"Mo(CO)3": "singlet", "Mo(CO)3⁺": "doublet", "Mo(CO)3⁻": "doublet"}, "in_ωB97M-V_eV": {"adiabatic ionisation energy": 7.71, "adiabatic electron affinity": 1.08}}, {"species": "PMe3", "name": "trimethylphosphine", "spins": {"PMe3": "singlet", "PMe3⁺": "doublet"}, "in_ωB97M-V_eV": {"adiabatic ionisation energy": 7.79}, "notes": ["No form of PMe3⁻ was found that holds its electron and lies less than 1 eV above PMe3, in ωB97X-D3(BJ) and without zero-point energy."]}], "thresholds": [{"bond dissociation energy at 0 K": "Mo(CO)3(PMe3) → Mo(CO)3 + PMe3", "eV": {"ωB97M-V": 1.71, "PBE0-D3(BJ)": 1.86, "r²SCAN-D4": 1.8, "B2GP-PLYP-D3(BJ)": 2.0}, "agreement": "They agree on its sign, and span 0.29 eV (17% of ωB97M-V's).", "of_which_eV": {"zero-point": -0.05, "spin–orbit": 0.0}}, {"dissociative ionisation": "e⁻ + Mo(CO)3(PMe3) → Mo(CO)3⁺ + PMe3 + 2 e⁻", "eV": {"ωB97M-V": 9.42, "PBE0-D3(BJ)": 9.93, "r²SCAN-D4": 10.0, "B2GP-PLYP-D3(BJ)": 10.25}, "agreement": "They agree on its sign, and span 0.83 eV (9% of ωB97M-V's).", "of_which_eV": {"zero-point": -0.07, "spin–orbit": 0.0}, "dissociation_energy_of_Mo(CO)3(PMe3)⁺_into_these_in_ωB97M-V_eV": 2.63}, {"dissociative ionisation": "e⁻ + Mo(CO)3(PMe3) → Mo(CO)3 + PMe3⁺ + 2 e⁻", "eV": {"ωB97M-V": 9.5, "PBE0-D3(BJ)": 9.43, "r²SCAN-D4": 9.31, "B2GP-PLYP-D3(BJ)": 9.68}, "agreement": "They agree on its sign, and span 0.37 eV (4% of ωB97M-V's).", "of_which_eV": {"zero-point": -0.07, "spin–orbit": 0.0}, "dissociation_energy_of_Mo(CO)3(PMe3)⁺_into_these_in_ωB97M-V_eV": 2.71}, {"dissociative attachment": "e⁻ + Mo(CO)3(PMe3) → Mo(CO)3⁻ + PMe3", "eV": {"ωB97M-V": 0.63, "PBE0-D3(BJ)": 0.58, "r²SCAN-D4": 0.44, "B2GP-PLYP-D3(BJ)": 0.67}, "agreement": "They agree on its sign, and span 0.23 eV (37% of ωB97M-V's).", "of_which_eV": {"zero-point": -0.06, "spin–orbit": -0.01}, "dissociation_energy_of_Mo(CO)3(PMe3)⁻_into_these_in_ωB97M-V_eV": 1.51}, {"ion pair": "e⁻ + Mo(CO)3(PMe3) → Mo(CO)3⁻ + PMe3⁺ + e⁻", "eV": {"ωB97M-V": 8.42, "PBE0-D3(BJ)": 8.15, "r²SCAN-D4": 7.96, "B2GP-PLYP-D3(BJ)": 8.35}, "agreement": "They agree on its sign, and span 0.46 eV (5% of ωB97M-V's).", "of_which_eV": {"zero-point": -0.08, "spin–orbit": -0.01}}]}], "notes": ["In ωB97M-V the lowest dissociative ionisation here is e⁻ + Mo(CO)3(PMe3) → Mo(CO)2(PMe3)⁺ + CO + 2 e⁻, at 8.13 eV. It's the lowest in the other methods too.", "In ωB97M-V the lowest dissociative attachment here is e⁻ + Mo(CO)3(PMe3) → Mo(CO)3⁻ + PMe3, at 0.63 eV. It's the lowest in the other methods too."]}, "structures": [{"species": "Mo(CO)3(PMe3)", "spin": "singlet", "spins_relaxed": ["singlet", "triplet", "quintet"], "starts_relaxed": {"by the learned potential": 58, "by DFT": 12}, "in_ωB97X-D3(BJ)": {"parts": [{"part": "Mo", "count": 1, "Hirshfeld_charge_e": 0.3}, {"part": "CO", "count": 1, "distances_Å": {"Mo–C": 2.006}, "Hirshfeld_charge_e": -0.14}, {"part": "CO", "count": 2, "distances_Å": {"Mo–C": 1.906}, "Hirshfeld_charge_e": -0.2}, {"part": "PMe3", "count": 1, "distances_Å": {"Mo–P": 2.47}, "Hirshfeld_charge_e": 0.22}], "angles_degrees": {"C–Mo–C": [87, 89], "C–Mo–P": [89, 177]}, "zero_point_energy_eV": 3.834, "atoms_Å": "Mo 0.000 0.000 0.000; C -0.145 -1.989 -0.220; O -0.133 -3.135 -0.322; C 0.997 -0.291 1.598; O 1.629 -0.431 2.563; C 1.665 -0.062 -0.927; O 2.694 -0.068 -1.466; C -0.639 3.244 1.642; P 0.318 2.429 0.317; C 2.032 2.827 0.777; C 0.030 3.538 -1.105; H -0.449 2.723 2.592; H -1.715 3.176 1.422; H -0.362 4.304 1.750; H 2.708 2.476 -0.016; H 2.289 2.292 1.702; H 2.167 3.909 0.926; H 0.276 4.583 -0.861; H -1.025 3.483 -1.415; H 0.655 3.209 -1.949"}}, {"species": "Mo(CO)3(PMe3)⁺", "spin": "doublet", "⟨S²⟩_in_ωB97M-V": 0.75, "spins_relaxed": ["doublet", "quartet"], "starts_relaxed": {"by the learned potential": 50, "by DFT": 6}, "in_ωB97X-D3(BJ)": {"parts": [{"part": "Mo", "count": 1, "Hirshfeld_charge_e": 0.47, "Hirshfeld_spin": 0.78}, {"part": "CO", "count": 1, "distances_Å": {"Mo–C": 1.985}, "Hirshfeld_charge_e": 0.04, "Hirshfeld_spin": 0.16}, {"part": "CO", "count": 2, "distances_Å": {"Mo–C": 2.059}, "Hirshfeld_charge_e": 0.01, "Hirshfeld_spin": -0.01}, {"part": "PMe3", "count": 1, "distances_Å": {"Mo–P": 2.389}, "Hirshfeld_charge_e": 0.47, "Hirshfeld_spin": 0.07}], "angles_degrees": {"C–Mo–C": [90, 179], "C–Mo–P": [85, 89]}, "zero_point_energy_eV": 3.817, "atoms_Å": "Mo 0.000 0.000 0.000; C 1.123 0.013 -1.636; O 1.787 0.078 -2.560; C 1.556 -0.823 1.069; O 2.455 -1.229 1.632; C -1.539 0.869 -1.053; O -2.345 1.396 -1.657; C 0.133 2.791 1.917; P 0.911 2.172 0.398; C 2.692 2.274 0.693; C 0.590 3.434 -0.857; H 0.356 2.122 2.761; H -0.957 2.860 1.786; H 0.522 3.794 2.153; H 3.237 1.917 -0.194; H 2.971 1.648 1.552; H 2.986 3.314 0.896; H 1.019 4.398 -0.545; H -0.492 3.555 -1.007; H 1.046 3.135 -1.812"}}, {"species": "Mo(CO)3(PMe3)⁻", "spin": "doublet", "⟨S²⟩_in_ωB97M-V": 0.76, "spins_relaxed": ["doublet", "quartet"], "starts_relaxed": {"by the learned potential": 46, "by DFT": 6}, "in_ωB97X-D3(BJ)": {"parts": [{"part": "Mo", "count": 1, "Hirshfeld_charge_e": 0.0, "Hirshfeld_spin": 0.61}, {"part": "CO", "count": 1, "distances_Å": {"Mo–C": 2.002}, "Hirshfeld_charge_e": -0.3, "Hirshfeld_spin": 0.22}, {"part": "CO", "count": 2, "distances_Å": {"Mo–C": 1.904}, "Hirshfeld_charge_e": -0.33, "Hirshfeld_spin": 0.0}, {"part": "PMe3", "count": 1, "distances_Å": {"Mo–P": 2.415}, "Hirshfeld_charge_e": -0.03, "Hirshfeld_spin": 0.17}], "angles_degrees": {"C–Mo–C": [85, 93], "C–Mo–P": [89, 90, 176]}, "zero_point_energy_eV": 3.789, "atoms_Å": "Mo 0.000 0.000 0.000; C -0.343 -1.956 -0.258; O -0.423 -3.112 -0.373; C 0.991 -0.279 1.602; O 1.603 -0.418 2.598; C 1.695 -0.078 -0.867; O 2.744 -0.098 -1.401; C -0.711 3.223 1.616; P 0.249 2.384 0.293; C 1.946 2.899 0.767; C -0.040 3.533 -1.113; H -0.532 2.694 2.564; H -1.783 3.152 1.382; H -0.425 4.283 1.730; H 2.643 2.563 -0.015; H 2.218 2.378 1.697; H 2.039 3.989 0.908; H 0.216 4.576 -0.859; H -1.096 3.473 -1.413; H 0.576 3.206 -1.964"}}], "notes_on_the_results": {"doubts": ["ωB97M-V lies 0.51 eV outside the other functionals' range for e⁻ + Mo(CO)3(PMe3) → Mo(CO)3⁺ + PMe3 + 2 e⁻ (and over 0.3 eV for 1 more threshold), so the main value is unsure. In smaller compounds of transition metals where it did so, CCSD(T) usually lay towards the others."]}, "run_times": ["search over shapes, conformers and spins, with the learned potential OrbMol-v2, 2 runs (18 to 20 atoms): 78 to 113 s each on 4 vCPUs (AMD EPYC).", "ωB97X-D3(BJ) relaxations of a neutral species, with its vibrations, and its single points in four functionals and with spin–orbit coupling, and its ions at that structure, its Hartree–Fock orbitals and its dipole in small fields, in PySCF (20 atoms): 3,126 s on 16 vCPUs (AMD EPYC).", "search over the ions' shapes, conformers and spins, with the learned potential OrbMol-v2, 4 runs (7 to 20 atoms): 29 to 176 s each on 4 vCPUs (AMD EPYC).", "ωB97X-D3(BJ) relaxations of a cation, with its vibrations, and its single points in four functionals and with spin–orbit coupling, in PySCF (20 atoms): 2,537 s on 16 vCPUs (AMD EPYC).", "ωB97X-D3(BJ) relaxations of an anion, with its vibrations, and its single points in four functionals and with spin–orbit coupling, in PySCF (20 atoms): 3,484 s on 16 vCPUs (AMD EPYC).", "ωB97X-D3(BJ) relaxations of a neutral species, with its vibrations, and its single points in four functionals and with spin–orbit coupling, and its ions at that structure, its Hartree–Fock orbitals and its dipole in small fields, in PySCF, 2 runs (7 to 18 atoms): 567 to 3,523 s each on 8 vCPUs (AMD EPYC, Intel Xeon).", "ωB97X-D3(BJ) relaxations of a cation, with its vibrations, and its single points in four functionals and with spin–orbit coupling, in PySCF, 2 runs (7 to 18 atoms): 955 to 2,879 s each on 8 vCPUs (AMD EPYC, Intel Xeon).", "ωB97X-D3(BJ) relaxations of an anion, with its vibrations, and its single points in four functionals and with spin–orbit coupling, in PySCF, 2 runs (7 to 18 atoms): 1,132 to 3,481 s each on 8 vCPUs (AMD EPYC).", "ωB97X-D3(BJ) relaxations of a neutral species, with its vibrations, and its single points in four functionals and with spin–orbit coupling, and its ions at that structure, its Hartree–Fock orbitals and its dipole in small fields, in PySCF, 2 runs (2 to 13 atoms): 21 to 248 s each on 4 vCPUs (AMD EPYC).", "ωB97X-D3(BJ) relaxations of a cation, with its vibrations, and its single points in four functionals and with spin–orbit coupling, in PySCF, 2 runs (2 to 13 atoms): 26 to 298 s each on 4 vCPUs (AMD EPYC).", "ωB97X-D3(BJ) relaxations of an anion, in PySCF, 2 runs (2 to 13 atoms): 14 to 48 s each on 4 vCPUs (AMD EPYC)."]}